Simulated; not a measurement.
{"material": "HfRuGe", "space_group": "P-62m (189)", "method": "Plane-wave PAW DFT in our DFT code, on a perfect, fully ordered crystal, which may really be disordered, or stable only at another pressure or temperature. The main method, r²SCAN, relaxed it at 0 K within its space group, and searched its primitive cell for a lower electronic or magnetic state. Its Fermi surface is in r²SCAN, PBEsol, LAK (the meta-GGA of Lebeda, Aschebrock and Kümmel), HSE06 and r²SCAN with spin–orbit coupling, all from that structure and any moments, with no further search. Spin–orbit coupling is left out unless it's named. The interpolated bands were cut into sheets at a row of energies, for a thermal mean at 295 K, and Chambers's formula was summed over the electrons' semiclassical orbits on them, without magnetic breakdown. Except in any section on phonons, the scattering isn't calculated. Every state is assumed to have either the same mean free path λ or the same relaxation time, whose size then cancels from the weak-field Hall coefficient.", "definitions": "The Hall tensor R is that of E = (R B) × J, and is negative for electrons. Its mean is a third of its trace. The Hall density is 1/|eR|, from that mean, and counts the carriers only for a single round pocket. ρλ is the resistivity times an equal path, and its mean is that of the mean conductivity. The Hall mobility is the size of the mean R over the mean resistivity, so in an anisotropic metal it mixes directions. It's left out where the anisotropy is extreme, or puts it above the mobility for every choice of axes. The ballistic conductance is per area of the named plane. x lies along a, y in the plane of a and b, and z at right angles to both.", "tests": "Our tests, as shares of a Hall tensor's largest component (or of 0.5e-10 m³/C, if that is more), for assumed scattering: in the main method, finer meshes and sheets moved about 4,000 metals' tensors at 0 K by a median 0.3%, about one in 100 by over 10%, and the worst by 56%. Our own sum over the triangles stands in for the orbits where the usual sheets failed, where ρλ differs over tenfold between directions, or where the tensors at 0 and 295 K lie very far apart. In PBEsol, VASP with BoltzTraP2 repeated 131 cells of up to 8 atoms within a median 2.5% for equal paths and 5% for equal times, though a tenth were over about 20% off, and the worst 73%. The finer settings moved the mean transverse magnetoresistance at 100 T nm by a median 0.3% of itself and up to 20%, where it's over 0.001%. HSE06's k-mesh is twice as coarse as the others', and neither it nor the phonons' meshes were tested.", "lab_check": "Our Hall coefficients missed their lab check, which was fixed beforehand for equal paths. In 15 nonmagnetic compounds at room temperature, two of them silicides and none an aluminide, the main method's differed from the measured ones by a median 59%, with one sign wrong, and 5 of 14 elements' signs were wrong too. For equal times the compounds' differed by 57%, with no sign wrong. With the phonons' own scattering they differed by 39%, with no sign wrong, in the 14 that gave a value. Most of the measurements are of films or were read off figures, and three doubtful ones were left out. Other studies of three of our worst misses, which we looked for only afterwards, differ from those used by up to tenfold and lie nearer to ours, so these figures may overstate our errors up to twofold.", "series": ["Crystals in P-62m with 1+2 Ge, 3 Hf and 3 X in the primitive cell: Hall coefficients", "Crystals in P-62m with 3 Hf, 3 Ru and 1+2 X in the primitive cell: Hall coefficients"], "doubts": ["Some of these results are doubtful; see the notes after them."], "with_the_phonons'_scattering": "Its phonons weren't calculated, so its stability is unchecked too.", "Hall_coefficient_at_295_K_for_assumed_scattering_1e-10_m3_C": {"r²SCAN": {"equal_mean_free_paths": {"field along a": -2.5, "field along c": -21.6, "mean": -8.88}, "equal_relaxation_times": {"field along a": 0.582, "field along c": -14.8, "mean": -4.53}}, "PBEsol": {"equal_mean_free_paths": {"field along a": -3.01, "field along c": -19.1, "mean": -8.38}, "equal_relaxation_times": {"field along a": 0.377, "field along c": -15.0, "mean": -4.75}}, "LAK": {"equal_mean_free_paths": {"field along a": -2.81, "field along c": -20.6, "mean": -8.74}, "equal_relaxation_times": {"field along a": 0.336, "field along c": -13.8, "mean": -4.37}}, "HSE06": {"equal_mean_free_paths": {"field along a": -2.96, "field along c": -19.1, "mean": -8.36}, "equal_relaxation_times": {"field along a": 0.069, "field along c": -12.4, "mean": -4.09}}, "r²SCAN with spin–orbit coupling": {"equal_mean_free_paths": {"field along a": -2.47, "field along c": -21.2, "mean": -8.72}, "equal_relaxation_times": {"field along a": 0.641, "field along c": -15.0, "mean": -4.59}}}, "its_mean_for_equal_paths": {"sign": "All 5 methods with a value have it negative, though they share that assumption.", "range_across_methods_1e-10_m3_C": 0.52, "as_percent_of_their_mean_size": 6.0}, "from_that_mean": {"r²SCAN": {"sign": "as of electrons", "Hall_density_1e22_per_cm3": 0.703, "Hall_density_per_atom": 0.114}, "PBEsol": {"sign": "as of electrons", "Hall_density_1e22_per_cm3": 0.745, "Hall_density_per_atom": 0.121}, "LAK": {"sign": "as of electrons", "Hall_density_1e22_per_cm3": 0.714, "Hall_density_per_atom": 0.116}, "HSE06": {"sign": "as of electrons", "Hall_density_1e22_per_cm3": 0.747, "Hall_density_per_atom": 0.121}, "r²SCAN with spin–orbit coupling": {"sign": "as of electrons", "Hall_density_1e22_per_cm3": 0.716, "Hall_density_per_atom": 0.116}}, "by_band_in_r²SCAN_for_equal_paths": {"about": "The bands near the Fermi level, upwards in energy, but for those with next to no part. Two that a screw axis sticks together on a face of the zone count as one.", "bands": [{"percent_of_the_conductivity": 6.8, "part_of_the_mean_Hall_coefficient_1e-10_m3_C": 2.74}, {"percent_of_the_conductivity": 47.0, "part_of_the_mean_Hall_coefficient_1e-10_m3_C": -9.87}, {"percent_of_the_conductivity": 23.7, "part_of_the_mean_Hall_coefficient_1e-10_m3_C": -1.75}, {"percent_of_the_conductivity": 22.6, "part_of_the_mean_Hall_coefficient_1e-10_m3_C": -0.003}]}, "magnetoresistance": {"about": "The rise of the resistivity in a field, in % and to no finer than 0.001, for equal paths. It depends only on the field times the path. A mean is over fields and currents along x, y and z. These values have no lab check.", "transverse_mean": {"r²SCAN": {"100 T nm": 1.1, "1000 T nm": 50.0}, "PBEsol": {"100 T nm": 1.4, "1000 T nm": 55.0}, "LAK": {"100 T nm": 1.1, "1000 T nm": 50.0}, "HSE06": {"100 T nm": 1.2, "1000 T nm": 51.0}, "r²SCAN with spin–orbit coupling": {"100 T nm": 1.1, "1000 T nm": 50.0}}, "longitudinal_mean": {"r²SCAN": {"100 T nm": 0.42, "1000 T nm": 11.0}, "PBEsol": {"100 T nm": 0.56, "1000 T nm": 12.0}, "LAK": {"100 T nm": 0.45, "1000 T nm": 12.0}, "HSE06": {"100 T nm": 0.43, "1000 T nm": 12.0}, "r²SCAN with spin–orbit coupling": {"100 T nm": 0.41, "1000 T nm": 11.0}}, "in_r²SCAN_at_100_T_nm": {"field along x": {"current along x": 0.61, "current along y": 1.9, "current along z": 0.39}, "field along y": {"current along x": 1.9, "current along y": 0.6, "current along z": 0.39}, "field along z": {"current along x": 1.0, "current along y": 1.0, "current along z": 0.045}}}, "Fermi_surface": {"r²SCAN": {"rho_lambda_1e-16_ohm_m2": {"along a": 55.4, "along c": 7.14, "mean": 17.0}, "mean_speed_1e5_m_s": 5.45, "ballistic_conductance_1e15_S_m2": {"(0001)": 0.754, "(10-10)": 0.184, "(11-20)": 0.181, "(10-11)": 0.652}}, "PBEsol": {"rho_lambda_1e-16_ohm_m2": {"along a": 50.5, "along c": 7.15, "mean": 16.7}, "mean_speed_1e5_m_s": 5.05, "ballistic_conductance_1e15_S_m2": {"(0001)": 0.756, "(10-10)": 0.196, "(11-20)": 0.192, "(10-11)": 0.657}}, "LAK": {"rho_lambda_1e-16_ohm_m2": {"along a": 57.2, "along c": 7.09, "mean": 17.0}, "mean_speed_1e5_m_s": 5.5, "ballistic_conductance_1e15_S_m2": {"(0001)": 0.757, "(10-10)": 0.18, "(11-20)": 0.177, "(10-11)": 0.654}}, "HSE06": {"rho_lambda_1e-16_ohm_m2": {"along a": 69.3, "along c": 7.03, "mean": 17.5}, "mean_speed_1e5_m_s": 6.58, "ballistic_conductance_1e15_S_m2": {"(0001)": 0.756, "(10-10)": 0.158, "(11-20)": 0.155, "(10-11)": 0.649}}, "r²SCAN with spin–orbit coupling": {"rho_lambda_1e-16_ohm_m2": {"along a": 56.6, "along c": 7.13, "mean": 17.1}, "mean_speed_1e5_m_s": 5.38, "ballistic_conductance_1e15_S_m2": {"(0001)": 0.754, "(10-10)": 0.18, "(11-20)": 0.177, "(10-11)": 0.651}}}, "at_0_K": {"Hall_coefficient_1e-10_m3_C": {"r²SCAN": {"equal_mean_free_paths": {"field along a": -2.45, "field along c": -24.7, "mean": -9.87}, "equal_relaxation_times": {"field along a": 0.513, "field along c": -16.0, "mean": -4.99}}}, "largest_change_of_a_component_with_finer_meshes_and_sheets_in_r²SCAN": {"equal_mean_free_paths": {"1e-10_m3_C": 0.054, "percent_of_the_largest_component": 0.2}, "equal_relaxation_times": {"1e-10_m3_C": 0.031, "percent_of_the_largest_component": 0.2}}}, "copper_calculated_likewise": {"Hall_coefficient_at_295_K_1e-10_m3_C": {"with_the_phonons'_scattering": {"r²SCAN": -0.399, "PBEsol": -0.389, "RPBE": -0.477}, "equal_mean_free_paths": {"r²SCAN": -0.357, "PBEsol": -0.358, "LAK": -0.35, "HSE06": -0.375}, "equal_relaxation_times": {"r²SCAN": -0.452, "PBEsol": -0.453, "LAK": -0.444, "HSE06": -0.472}}, "transverse_magnetoresistance_at_100_T_nm_percent": {"r²SCAN": 0.027, "PBEsol": 0.027, "LAK": 0.027, "HSE06": 0.028}}, "structure_in_r²SCAN": {"conventional_cell": {"lengths_A": [6.7106, 6.7106, 3.7352], "angles_deg": [90.0, 90.0, 120.0]}, "primitive_vectors_A": [[6.7106, 0.0, 0.0], [-3.3553, 5.8116, 0.0], [0.0, 0.0, 3.7352]], "fractional_sites": [["Hf", 0.4149, 0.0, 0.0], ["Hf", 0.0, 0.4149, 0.0], ["Hf", 0.5851, 0.5851, 0.0], ["Ru", 0.7541, 0.0, 0.5], ["Ru", 0.0, 0.7541, 0.5], ["Ru", 0.2459, 0.2459, 0.5], ["Ge", 0.0, 0.0, 0.0], ["Ge", 0.3333, 0.6667, 0.5], ["Ge", 0.6667, 0.3333, 0.5]]}, "notes_on_the_results": {"doubts": ["In HSE06 the program warned of a possible lower state, with a gap or unpaired spins, though true metals can get that warning too. None was searched for.", "For a field along at least one axis, the Hall coefficient's sign depends on the scattering.", "In r²SCAN its ρλ differs 7.8-fold between directions, so a polycrystal's Hall coefficient can lie far from this mean."]}, "run_times": ["r²SCAN relaxation of the crystal, with a search for lower electronic states, in our DFT code (9 atoms): 189 s on 32 vCPUs (AMD EPYC 9755).", "r²SCAN Fermi sheets at 295 K, with their orbits in a magnetic field, in our DFT code (9 atoms): 300 s on 16 vCPUs (AMD EPYC 9755).", "r²SCAN Fermi sheets at 0 K, with their orbits in a magnetic field, in our DFT code, 2 runs (9 atoms): 33 to 34 s each on 16 vCPUs (AMD EPYC, AMD EPYC 9755).", "PBEsol Fermi sheets at 295 K, with their orbits in a magnetic field, in our DFT code (9 atoms): 137 s on 16 vCPUs (Intel Xeon).", "LAK Fermi sheets at 295 K, with their orbits in a magnetic field, in our DFT code (9 atoms): 240 s on 16 vCPUs (Intel Xeon).", "HSE06 Fermi sheets at 295 K, with their orbits in a magnetic field, in our DFT code (9 atoms): 178 s on 16 vCPUs (AMD EPYC).", "r²SCAN with spin–orbit coupling Fermi sheets at 295 K, with their orbits in a magnetic field, in our DFT code (9 atoms): 350 s on 16 vCPUs (Intel Xeon)."]}